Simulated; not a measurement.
{"formula": "NaMg3(CO3)4", "space_group": "R32", "property": "band gap", "method": {"name": "HSE06, without phonons or spin–orbit coupling", "program": "dft", "known_error": "In our tests HSE06 and r²SCAN disagreed on which magnets are half-metals, as on Co₂MnSi and Co₂FeSi, and we have no test of one spin's gap against measurement."}, "notes": ["HSE06 exaggerates a metal's splitting of the spins, and can make a half-metal of one that really has no such gap, or no moments.", "The calculation keeps the crystal's symmetry, so it could miss a gap that needs orbitals or charges to order, or atoms to pair.", "The remaining notes are on the crystal's structure and ground state.", "Without a U, r²SCAN can turn an insulating oxide or halide with moments into a metal.", "r²SCAN can give a metal moments that are too large, or that the real one lacks, and can choose the wrong order."], "caution": "The crystal's structure or ground state is in some doubt; see the notes after the results.", "structure": {"cell": {"a": 9.49, "c": 7.859}, "sites": [["Na", "3a", 0, 0, 0], ["Mg", "9d", 0.5468, 0, 0], ["C", "3b", 0, 0, 0.5], ["C", "9e", 0.454, 0, 0.5], ["O", "9e", 0.5898, 0, 0.5], ["O", "9e", 0.8651, 0, 0.5], ["O", "18f", 0.0113, 0.2111, 0.1885]], "relaxed_in": "r²SCAN", "starting_structure": "a calculated one from the Alexandria database"}, "values": {"band_gap_eV": 0.0, "gap_of_one_spin_eV": 7.5}, "ground_state": {"method": "r²SCAN", "program": "dft", "energy_above_hull_meV_per_atom": 36, "band_gap_eV": 0.0, "magnetic_order": "ferromagnetic", "kind_of_order_is_decided_in_this_method": false}, "notes_on_the_results": {"notes": ["It is a half-metal in HSE06: the majority spin has a gap of 7.50 eV, with the Fermi level about 0.8 eV above the gap's lower edge.", "In r²SCAN it is a half-metal too.", "The remaining notes are on the crystal's structure and ground state.", "The magnetic order is undecided, since a rougher run with opposed spins, which are slight within the atomic spheres, ended near or below parallel spins and wasn't followed up.", "The ground state's Fermi level lies about 0.1 eV below a gap of about 5.7 eV, with 1 hole between them for every 20 atoms. A functional without exact exchange, or a high symmetry, can spread out a carrier that the real crystal traps."]}, "run_times": {"this_property": ["HSE06 single point with band energies (20 atoms, 100 k-points, bands at 11 k-points, spin-polarised): 2.5 min on 16 vCPUs (Intel Xeon)."]}}